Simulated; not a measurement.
{"formula": "SrPb2O2Br2", "space_group": "C2/m", "property": "effective masses", "method": {"name": "r²SCAN+rVV10 without spin–orbit coupling or phonons, as the bare bands' conductivity masses, averaged over each edge's carriers at 300 K", "program": "The DFT code and BoltzTraP2 26.3.1", "known_error": "We have no test on bands as narrow as its holes', whose masses depend strongly on the functional, and whose real carriers often hop as small polarons, while in our tests the electrons' masses of 12 semiconductors were 8% off HSE06's."}, "notes": ["The layers lie in the ab plane.", "A carrier's mass is the harmonic mean over directions.", "The distance to the next band is the least at one k-point, among the states within 0.1 eV of the edge.", "Spin–orbit coupling on its heavy atoms can change the masses markedly.", "Coordinates of k are in the reciprocal axes of the conventional cell.", "The remaining notes are on the crystal's structure and ground state.", "The gap in r²SCAN+rVV10 is typically 20 to 30% too narrow, by our tests.", "With spin–orbit coupling a gap in r²SCAN+rVV10 is usually too narrow, so it needn't be nearer the real one than the gap without."], "values": {"electron_mass_mₑ": 0.56, "electron_masses_by_direction_mₑ": {"at 3° from a": 0.42, "along b": 0.53, "at 3° from the normal to the ab plane": 0.89}, "electron_mass_within_layers_mₑ": 0.47, "electron_density_of_states_mass_mₑ": 0.86, "effective_density_of_conduction_states_at_300_K_per_cm3": 2e+19, "conduction_bottom_at": "near k = (0.95, 0, −0.31)", "distance_to_the_next_conduction_band_eV": 0.22, "hole_mass_mₑ": 4.7, "hole_masses_by_direction_mₑ": {"at 13° from the normal to the ab plane": 2.4, "along b": 5.9, "at 13° from a": 25}, "hole_mass_within_layers_mₑ": 8.7, "hole_density_of_states_mass_mₑ": 7.6, "effective_density_of_valence_states_at_300_K_per_cm3": 5.2e+20, "valence_top_at": "Γ", "distance_to_the_next_valence_band_eV": 0.35}, "structure": {"cell": {"a": 13.413, "b": 3.963, "c": 8.385, "beta": 127.38}, "sites": [["Sr", "2a", 0, 0, 0], ["Pb", "4i", 0.1775, 0, 0.7768], ["O", "4i", 0.2039, 0, 0.0699], ["Br", "4i", 0.4237, 0, 0.6727]], "relaxed_in": "r²SCAN+rVV10", "starting_structure": "a calculated one from the Alexandria database"}, "ground_state": {"method": "r²SCAN+rVV10", "program": "dft", "energy_above_hull_meV_per_atom": 21, "magnetic_order": "none"}, "run_times": {"this_property": ["r²SCAN+rVV10 single point with band energies, 2 runs (7 atoms, 60 k-points): 5 s (bands at 1 k-point) and 16 s (bands at 85 k-points) on 4 vCPUs (Intel Xeon).", "r²SCAN+rVV10 single point with band energies, 4 runs (7 atoms, 60 k-points): from 4 s (bands at 251 k-points) to 9 s (bands at 320 k-points) on 16 vCPUs, summing to 22 s.", "BoltzTraP2, band interpolation and Boltzmann transport (7 atoms, 4 bands, 584 irreducible k-points): 6 s on 4 vCPUs (Intel Xeon).", "Together these used 7.7 vCPU-minutes."]}}